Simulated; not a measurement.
{"formula": "Zn3TeSe2", "space_group": "Cc", "property": "orbital make-up of the electronic states", "method": {"name": "r²SCAN+rVV10, with Löwdin's projections of the states", "program": "our DFT code", "known_error": "In our tests on 61 crystals, our DFT code and VASP agreed within 0.05 eV on a centre and 1 point on a share nine times in ten, but another choice of orbitals often changes a share by 10 to 60% of itself, and typically moves a centre by 0.1 eV, or by 0.3 for an early metal's d and 0.7 for a metal's p."}, "notes": ["Our DFT code projects the states on free atoms' orbitals, made orthogonal by Löwdin's method, and our own script averages over energy, so counts and shares are approximate.", "A shell's centre is the mean energy of the middle 80% of its filled states, over all its element's atoms, and its marks are the means around their 10% and 90% points. Its count includes its share of the bonds, so a formally empty shell has one too.", "In our tests against measurement (in arXiv:1505.05245 and arXiv:2007.11150), r²SCAN put the d states of Zn and Cd 1.6 to 3.2 eV too high.", "Energies are from the valence-band top, and states are counted down to −17 eV. A shell may have gaps between its marks, so its centre is a mean and needn't be a level. Weight in a distant band can pull a mark far out, and the centre too.", "The shares of the highest filled and the lowest empty state are means over any states that are degenerate with them. Those within 0.3 eV can differ, since a flatter band nearby can outweigh that state.", "These states are calculated without spin–orbit coupling, which would split Se 4p and Te 5p.", "The remaining notes are on the crystal's structure and ground state.", "The gap in r²SCAN+rVV10 is typically 20 to 30% too narrow, by our tests.", "With spin–orbit coupling a gap in r²SCAN+rVV10 is usually too narrow, so it needn't be nearer the real one than the gap without."], "caution": "Some of these results are doubtful; see the notes after them.", "structure": {"cell": {"a": 7.088, "b": 12.277, "c": 7.085, "beta": 109.43}, "sites": [["Zn", "4a", 0, 0.0824, 0], ["Zn", "4a", 0.0215, 0.2409, 0.5014], ["Zn", "4a", 0.0265, 0.4068, 0.0201], ["Te", "4a", 0.391, 0.0855, 0.1314], ["Se", "4a", 0.39, 0.254, 0.6324], ["Se", "4a", 0.3912, 0.4172, 0.1319]], "relaxed_in": "r²SCAN+rVV10", "starting_structure": "a calculated one from the Alexandria database"}, "values": {"filled_shells": {"Zn 3d": {"electrons_per_atom": 10.0, "centre_eV": -6.68, "lower_mark_eV": -6.9, "upper_mark_eV": -6.3}, "Te 5s": {"electrons_per_atom": 1.9, "centre_eV": -10.99, "lower_mark_eV": -11.3, "upper_mark_eV": -7.5}, "Te 5p": {"electrons_per_atom": 5.1, "centre_eV": -2.19, "lower_mark_eV": -5.3, "upper_mark_eV": -0.6}, "Se 4p": {"electrons_per_atom": 5.2, "centre_eV": -2.81, "lower_mark_eV": -5.7, "upper_mark_eV": -1.0}}, "shares_within_0.3_eV_of_the_valence_band_top_percent": {"Se 4p": 47, "Te 5p": 44, "Zn 3d": 6, "the rest": 4}, "shares_within_0.3_eV_of_the_conduction_band_bottom_percent": {"Te 5s": 10, "Se 4p": 5, "Te 5p": 3, "the rest": 82}, "shares_of_the_highest_filled_state_percent": {"Te 5p": 46, "Se 4p": 45, "Zn 3d": 6, "the rest": 3}, "shares_of_the_lowest_empty_state_percent": {"Te 5s": 11, "the rest": 89}}, "ground_state": {"method": "r²SCAN+rVV10", "program": "our DFT code", "energy_above_hull_meV_per_atom": 14, "magnetic_order": "none"}, "notes_on_the_results": {"notes": ["At the conduction-band bottom the band is so light that few k-points lie near it, so the shares within 0.3 eV of it may be off by 10 points.", "The rest of the states lies in shells that aren't named, such as most elements' outer s, or in no orbital, as between the atoms. At the conduction-band bottom it is so large that the named shells are a poor description. Most metals' empty p shells aren't projected on, so their neighbours' counts and shares take in part of that weight."]}, "run_times": {"this_property": ["Our DFT code, r²SCAN+rVV10 single point with density of states (12 atoms, 100 k-points, 900-point k-mesh for the density of states): 72 s on 16 vCPUs (AMD EPYC)."]}}